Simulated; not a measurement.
{"formula": "SrNiCu2Ga4", "space_group": "R-3m", "property": "orbital make-up of the electronic states", "method": {"name": "r²SCAN, with Löwdin's projections of the states", "program": "our DFT code", "known_error": "In our tests on 61 crystals, our DFT code and VASP agreed within 0.05 eV on a centre and 1 point on a share nine times in ten, but another choice of orbitals often changes a share by 10 to 60% of itself, and typically moves a centre by 0.1 eV, or by 0.3 for an early metal's d and 0.7 for a metal's p."}, "notes": ["Our DFT code projects the states on free atoms' orbitals, made orthogonal by Löwdin's method, and our own script averages over energy, so counts and shares are approximate.", "A shell's centre is the mean energy of the middle 80% of its filled states, over all its element's atoms, and its marks are the means around their 10% and 90% points. Its count includes its share of the bonds, so a formally empty shell has one too.", "Energies are from the Fermi level, and states are counted down to −12 eV, or −17 for Ga 4s and Ga 4p. A shell may have gaps between its marks, so its centre is a mean and needn't be a level. Weight in a distant band can pull a mark far out, and the centre too.", "Densities of states are of both spins, and are converged to about 5%, except beside narrow peaks and in dips. Those at the Fermi level are averaged over about 0.1 eV, so beside a steep edge they take in its tail.", "The rest of the states lies in shells that aren't named, such as most elements' outer s, or in no orbital, as between the atoms. Most metals' empty p shells aren't projected on, so their neighbours' counts and shares take in part of that weight.", "The empty d shell of Sr is projected on for the shares, and not for the counts.", "The d shell of Sr is wide enough to take in part of the neighbours' states, so its weight at the Fermi level can be too high."], "structure": {"cell": {"a": 4.114, "c": 28.083}, "sites": [["Sr", "3a", 0, 0, 0], ["Ni", "3b", 0, 0, 0.5], ["Cu", "6c", 0, 0, 0.2267], ["Ga", "6c", 0, 0, 0.1335], ["Ga", "6c", 0, 0, 0.4102]], "relaxed_in": "r²SCAN", "starting_structure": "a calculated one from the Alexandria database"}, "values": {"filled_shells": {"Ni 3d": {"electrons_per_atom": 8.9, "centre_eV": -2.06, "lower_mark_eV": -3.7, "upper_mark_eV": -1.0}, "Cu 3d": {"electrons_per_atom": 9.7, "centre_eV": -3.69, "lower_mark_eV": -4.7, "upper_mark_eV": -2.6}, "Ga 4s": {"electrons_per_atom": 1.3, "centre_eV": -6.54, "lower_mark_eV": -10.0, "upper_mark_eV": -1.7}, "Ga 4p": {"electrons_per_atom": 2.5, "centre_eV": -3.5, "lower_mark_eV": -8.2, "upper_mark_eV": -0.7}}, "states_at_the_fermi_level_per_eV_per_atom": 0.33, "mean_states_per_eV_per_atom_in_ranges_from_the_fermi_level": {"−1.5 to 0 eV": 0.48, "−0.3 to 0 eV": 0.34, "0 to 0.3 eV": 0.34, "0 to 1.5 eV": 0.26}, "shares_at_the_fermi_level_percent": {"Ga 4p": 47, "Ni 3d": 18, "Sr 4d": 14, "Cu 3d": 7, "Ga 4s": 6, "the rest": 7}, "states_at_the_fermi_level_per_eV_per_atom_of_its_element": {"Sr 4d": 0.38, "Ni 3d": 0.47, "Cu 3d": 0.097, "Ga 4s": 0.042, "Ga 4p": 0.32}}, "ground_state": {"method": "r²SCAN", "program": "our DFT code", "energy_above_hull_meV_per_atom": 91, "magnetic_order": "none"}, "notes_on_the_results": {"notes": ["Within 1.5 eV of the Fermi level the density of states, per eV and atom and averaged over about 0.1 eV, is highest (0.74) at the lower end of that range. Within 1.5 eV of the Fermi level it is lowest (0.20) at +1.15 eV."]}, "run_times": {"this_property": ["Our DFT code, r²SCAN single point with density of states, 2 runs (8 atoms, 10×10×10 k-mesh, 19×19×19 k-mesh for the density of states): 32 to 40 s each on 16 vCPUs (AMD EPYC).", "Of these, the runs added for the analysis of the shells (methods run: r²SCAN) used 8.5 vCPU-minutes.", "Of these, the runs added for the analysis of the Fermi level (methods run: r²SCAN) used 11 vCPU-minutes.", "A calculation may also rest on runs that weren't added for it."]}}